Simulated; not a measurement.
{"material": "amorphous SiO₂/largely crystalline HfO₂ with an oxide layer of 50% Hg and 50% Mo", "family": "dipole layers between amorphous silica and largely crystalline hafnia", "design": {"dopant": "Mo", "codopant": "Hg", "share": 50}, "added_cations_1e14_per_cm2": {"Hg": 3.63, "Mo": 3.63}, "method": "Learned potentials made this structure. NEP89 quenched the two films, and PET-MAD relaxed them, and then, with every mass set to 25 u, melted the middle of the stack at 5000 K, held it at 3200 K for 4.5 ps, cooled it to 1400 K in 9 ps and then to 100 K, and relaxed it. r²SCAN at 500 eV (PAW, Γ point, dipole correction) then relaxed it for up to 12 steps, towards 0.12 eV/Å. Atoms tagged 0 stayed where the potentials put them, and those tagged 2 moved as one body. The undoped stacks' and crystalline oxides' values were calculated beforehand in the DFT code, with the same PAW files. A threshold shift is the vacuum step of a blank, which is the same stack with a layer of HfO₂, less this stack's.", "check_against_measurements": "This method missed its check: for six elements, differences between mean shifts were 0.32 V off, where 0.25 was allowed and predicting no change gives 0.44. That supports a large change's direction, and not its size. The other quantities are unchecked. No measured shift was compared for Hg. No measured shift was compared for Mo.", "limits": "There is no silicon channel, gate metal or fixed charge, and the layer was put at the interface by hand. The potentials have no explicit long-range electrostatics. PET-MAD's energies favour large dipoles more than r²SCAN's do, so it probably exaggerates differences between layers. The slab's free faces can set its gap. The melt's height is fixed by an assumed volume for each oxide, which the added thickness mostly repeats.", "note": "This is one small glass. Its step scatters from glass to glass by 0.6 to 1.2 V, depending on the layer, so only the mean of many is a prediction. A state's shares are as the DFT code divides it among the atoms, and another division would give other shares.", "zero_of_the_shifts": "The blank only adds HfO₂ to HfO₂, which should shift nothing, yet its vacuum step lies 0.26 ± 0.05 V from that of the stack with no layer, for an unknown cause. So the zero of these shifts is unsure by about that much, and those from the blank were mostly more negative than the measured ones.", "threshold_shift_of_all_cells_V": {"mean": -0.669, "standard_error": 0.073, "cells": 98, "mean_from_the_stack_with_no_layer": -0.416}, "r2SCAN": {"vacuum_step_hafnia_less_silica_eV": -1.221, "slab_gap_eV": 2.272, "highest_filled_state_shares": {"Si": 0.0, "O": 0.95, "Hf": 0.05, "Mo": 0.0, "Hg": 0.0}, "lowest_empty_state_shares": {"Si": 0.02, "O": 0.47, "Hf": 0.0, "Mo": 0.08, "Hg": 0.43}, "threshold_shift_V": -0.861, "largest_force_left_eV_per_angstrom": 2.633, "dopants": {"Hg": {"effective_coordination_number": 2.07, "oxygen_bond_angstrom": 2.058, "share_of_its_oxygens_on_Si": 0.62, "share_of_its_oxygens_on_Hf": 0.12}, "Mo": {"effective_coordination_number": 3.88, "oxygen_bond_angstrom": 1.78, "share_of_its_oxygens_on_Si": 0.07, "share_of_its_oxygens_on_Hf": 0.4}}, "Si_O_Si_bridges": 45, "oxygens_on_one_Si": 6, "O_O_bonds": 0}, "structure_from_the_learned_potentials": {"cell_angstrom": [10.5, 10.5, 30.0], "elements": "Si Si Si O O Si O Si O O O O O Si O Si O Si O O O Si O O Si O O O O O Si Si Si O Si Si O Si O O O O Si O Si O O O O O Si Si O O O Si Si O O O Si O O Si O O O O O O O O Hf O O O Hf O O O O O O O O O O O Hf Hf O O O O Hf O Hf Hf Hf Hf Hf O O O O Hf O Hf O Hf Hf O O O O Hf O O Hf O Hf Hf Hf O O Hf Hf O Hf Hf O O O O Hf O O O O O O O O O Mo Hg O O Hg O O O O O Mo Hg O O O Hg O Mo O O O O O Mo", "tags": "100000100111101010100010000011111100110000011010001111111110111101101000122212212212222111111221112121211212122211211122211221112212212111221221111111111111111111111111", "positions_angstrom": [[3.718, 6.485, 12.0], [4.351, 6.326, 8.863], [2.448, 8.462, 8.014], [2.838, 4.144, 6.174], [7.627, 9.33, 5.316], [5.653, 1.527, 7.763], [5.166, 0.731, 9.083], [7.677, 0.293, 6.01], [6.146, 0.677, 6.444], [0.648, 4.073, 12.566], [7.443, 7.017, 12.607], [3.933, 6.331, 10.41], [4.149, 9.522, 10.956], [7.079, 5.138, 6.116], [9.77, 8.003, 10.51], [1.261, 4.443, 6.424], [2.167, 3.88, 10.416], [0.442, 7.311, 6.364], [4.119, 9.554, 13.677], [1.574, 8.473, 6.63], [0.241, 3.421, 5.622], [9.214, 2.897, 5.939], [6.3, 4.831, 11.448], [8.537, 1.519, 5.28], [8.112, 7.9, 5.946], [5.745, 7.101, 8.704], [7.882, 7.853, 7.567], [10.353, 6.924, 7.815], [10.058, 3.851, 10.156], [8.786, 10.368, 11.958], [0.234, 7.393, 9.396], [9.349, 1.194, 11.279], [7.53, 5.833, 11.526], [0.926, 6.073, 10.042], [7.291, 6.694, 8.556], [4.309, 4.074, 6.852], [2.656, 7.715, 12.228], [6.285, 7.705, 13.522], [3.362, 9.729, 8.362], [4.557, 2.524, 7.165], [8.149, 4.062, 5.555], [8.451, 0.153, 7.428], [8.473, 1.536, 8.297], [8.902, 5.172, 12.099], [3.874, 10.487, 9.681], [7.405, 5.312, 7.708], [1.41, 8.493, 9.236], [3.285, 7.091, 7.928], [7.002, 2.208, 8.366], [9.685, 7.836, 5.512], [3.285, 9.221, 12.365], [9.753, 3.878, 11.759], [7.85, 6.404, 10.02], [3.146, 5.068, 12.577], [2.447, 1.363, 20.416], [8.149, 9.905, 13.374], [1.973, 1.14, 11.565], [8.934, 1.141, 9.75], [0.435, 1.402, 11.291], [4.376, 4.826, 8.287], [2.181, 3.884, 12.055], [4.974, 7.05, 12.81], [2.629, 2.366, 12.436], [0.921, 4.525, 9.613], [0.984, 4.418, 8.043], [2.782, 1.071, 10.166], [2.004, 10.227, 12.322], [9.368, 2.627, 7.537], [9.65, 8.006, 17.069], [7.318, 6.586, 5.382], [1.026, 5.926, 5.786], [5.529, 4.662, 5.927], [1.362, 9.937, 20.555], [3.849, 6.438, 22.898], [6.336, 1.192, 24.657], [3.849, 9.938, 22.9], [6.461, 2.942, 20.542], [6.378, 6.439, 22.7], [1.131, 6.434, 22.721], [5.24, 4.773, 20.963], [6.335, 4.69, 24.654], [3.537, 1.185, 24.718], [2.768, 9.782, 19.076], [8.776, 8.186, 24.72], [1.091, 4.685, 24.677], [6.336, 8.195, 24.65], [9.105, 2.932, 22.906], [7.541, 9.82, 16.566], [6.666, 9.93, 20.588], [3.907, 8.18, 19.534], [5.239, 8.187, 21.095], [0.007, 4.702, 21.115], [3.472, 1.355, 17.315], [6.378, 9.945, 22.696], [2.388, 6.436, 24.301], [7.994, 0.813, 14.208], [1.363, 6.375, 20.535], [9.149, 4.661, 19.182], [10.223, 1.183, 23.2], [9.148, 1.214, 19.442], [7.629, 9.937, 24.285], [2.485, 8.152, 20.976], [1.132, 9.937, 22.72], [5.208, 1.107, 21.03], [2.518, 4.51, 20.392], [2.387, 2.934, 24.3], [5.289, 9.831, 19.077], [10.22, 4.683, 23.203], [0.012, 9.975, 19.118], [7.629, 6.436, 24.287], [2.388, 9.936, 24.301], [9.105, 9.934, 22.904], [7.801, 8.148, 20.803], [7.051, 2.082, 16.289], [6.38, 2.935, 22.698], [1.239, 2.992, 20.652], [2.94, 4.206, 17.498], [7.697, 1.214, 20.901], [7.628, 2.933, 24.286], [3.536, 8.186, 24.717], [4.967, 4.688, 23.181], [4.104, 4.878, 19.024], [6.629, 6.489, 20.53], [1.133, 2.93, 22.718], [3.851, 2.937, 22.902], [9.29, 8.249, 19.285], [4.035, 0.955, 19.203], [7.766, 4.795, 20.648], [4.966, 8.19, 23.179], [4.968, 1.188, 23.18], [1.646, 8.828, 16.241], [1.092, 8.187, 24.678], [8.775, 4.683, 24.718], [8.066, 9.959, 19.116], [10.221, 8.186, 23.203], [7.83, 2.885, 19.065], [10.479, 1.183, 21.089], [10.494, 8.194, 21.0], [1.092, 1.187, 24.678], [8.778, 1.182, 24.719], [5.255, 6.62, 19.032], [9.106, 6.435, 22.908], [3.535, 4.687, 24.716], [6.661, 9.283, 13.18], [7.061, 3.88, 16.486], [7.109, 7.116, 16.838], [9.071, 8.833, 14.112], [2.774, 6.563, 19.025], [5.09, 0.9, 13.442], [1.633, 2.63, 15.432], [7.881, 6.663, 18.737], [6.204, 7.436, 15.086], [0.471, 7.271, 14.416], [7.001, 4.502, 14.901], [8.465, 0.636, 16.06], [5.956, 3.124, 12.563], [10.395, 6.357, 19.164], [4.865, 2.878, 19.233], [10.137, 10.449, 15.63], [10.328, 7.569, 12.443], [8.848, 2.554, 12.04], [0.09, 8.566, 15.641], [10.433, 3.026, 19.161], [9.251, 1.47, 17.417], [4.389, 3.062, 15.196], [8.614, 4.543, 17.154], [5.728, 4.587, 17.431], [3.079, 2.827, 16.301]]}, "structure_after_r2SCAN": {"cell_angstrom": [10.5, 10.5, 30.0], "elements": "Si Si Si O O Si O Si O O O O O Si O Si O Si O O O Si O O Si O O O O O Si Si Si O Si Si O Si O O O O Si O Si O O O O O Si Si O O O Si Si O O O Si O O Si O O O O O O O O Hf O O O Hf O O O O O O O O O O O Hf Hf O O O O Hf O Hf Hf Hf Hf Hf O O O O Hf O Hf O Hf Hf O O O O Hf O O Hf O Hf Hf Hf O O Hf Hf O Hf Hf O O O O Hf O O O O O O O O O Mo Hg O O Hg O O O O O Mo Hg O O O Hg O Mo O O O O O Mo", "tags": "100000100111101010100010000011111100110000011010001111111110111101101000122212212212222111111221112121211212122211211122211221112212212111221221111111111111111111111111", "positions_angstrom": [[3.665, 6.531, 11.985], [4.351, 6.326, 8.863], [2.448, 8.462, 8.014], [2.838, 4.144, 6.174], [7.627, 9.33, 5.316], [5.653, 1.527, 7.763], [5.139, 0.759, 9.092], [7.677, 0.293, 6.01], [6.146, 0.677, 6.444], [0.653, 4.063, 12.58], [7.402, 7.006, 12.612], [3.943, 6.352, 10.419], [4.089, 9.627, 11.014], [7.079, 5.138, 6.116], [9.68, 8.088, 10.385], [1.261, 4.443, 6.424], [2.145, 3.926, 10.403], [0.442, 7.311, 6.364], [3.863, 9.526, 13.777], [1.574, 8.473, 6.63], [0.241, 3.421, 5.622], [9.214, 2.897, 5.939], [6.408, 4.699, 11.48], [8.537, 1.519, 5.28], [8.112, 7.9, 5.946], [5.745, 7.101, 8.704], [7.882, 7.853, 7.567], [10.353, 6.924, 7.815], [10.033, 3.887, 10.166], [8.815, 10.509, 12.066], [0.213, 7.424, 9.369], [9.313, 1.311, 11.29], [7.562, 5.823, 11.535], [0.872, 6.107, 10.059], [7.291, 6.694, 8.556], [4.309, 4.074, 6.852], [2.617, 7.755, 12.204], [6.241, 7.778, 13.436], [3.362, 9.729, 8.362], [4.557, 2.524, 7.165], [8.149, 4.062, 5.555], [8.451, 0.153, 7.428], [8.473, 1.536, 8.297], [8.979, 5.272, 12.113], [3.841, 10.52, 9.669], [7.405, 5.312, 7.708], [1.422, 8.491, 9.246], [3.285, 7.091, 7.928], [7.002, 2.208, 8.366], [9.685, 7.836, 5.512], [3.166, 9.286, 12.353], [9.751, 3.929, 11.771], [7.82, 6.358, 10.024], [3.107, 5.101, 12.576], [2.726, 2.019, 20.282], [7.855, 10.07, 13.288], [1.931, 1.19, 11.51], [8.91, 1.151, 9.766], [0.403, 1.524, 11.286], [4.376, 4.826, 8.287], [2.164, 3.892, 12.03], [4.93, 6.97, 12.874], [2.672, 2.378, 12.384], [0.886, 4.565, 9.604], [0.984, 4.418, 8.043], [2.699, 1.084, 10.093], [1.884, 10.27, 12.265], [9.368, 2.627, 7.537], [9.886, 8.82, 16.919], [7.318, 6.586, 5.382], [1.026, 5.926, 5.786], [5.529, 4.662, 5.927], [1.639, 10.593, 20.39], [4.127, 7.101, 22.714], [6.614, 1.854, 24.474], [4.127, 10.6, 22.716], [6.764, 3.607, 20.319], [6.656, 7.101, 22.517], [1.409, 7.097, 22.538], [5.5, 5.434, 20.736], [6.613, 5.352, 24.471], [3.814, 1.847, 24.534], [3.053, 10.457, 18.904], [9.054, 8.849, 24.537], [1.368, 5.347, 24.494], [6.614, 8.857, 24.467], [9.383, 3.594, 22.722], [7.499, 10.424, 16.526], [6.949, 10.583, 20.417], [4.191, 8.845, 19.362], [5.533, 8.845, 20.904], [0.29, 5.359, 20.899], [3.705, 2.006, 17.152], [6.656, 10.608, 22.513], [2.665, 7.098, 24.117], [7.256, 0.943, 14.032], [1.659, 7.041, 20.353], [9.502, 5.346, 19.064], [10.501, 1.846, 23.017], [9.44, 1.843, 19.218], [7.906, 10.599, 24.102], [2.776, 8.802, 20.786], [1.41, 10.599, 22.536], [5.494, 1.776, 20.844], [2.771, 5.105, 20.073], [2.665, 3.596, 24.117], [5.571, 10.5, 18.911], [10.498, 5.346, 23.02], [0.298, 10.638, 18.953], [7.906, 7.098, 24.104], [2.665, 10.598, 24.118], [9.383, 10.597, 22.72], [8.087, 8.795, 20.639], [7.266, 2.731, 16.046], [6.658, 3.597, 22.514], [1.487, 3.612, 20.493], [3.498, 4.863, 17.033], [7.98, 1.918, 20.654], [7.906, 3.595, 24.103], [3.814, 8.848, 24.533], [5.245, 5.35, 22.998], [4.41, 5.545, 18.85], [6.915, 7.149, 20.362], [1.411, 3.592, 22.535], [4.129, 3.599, 22.718], [9.566, 8.914, 19.132], [4.319, 1.622, 19.104], [8.034, 5.412, 20.465], [5.244, 8.852, 22.996], [5.246, 1.85, 22.997], [1.456, 9.898, 15.473], [1.37, 8.849, 24.494], [9.052, 5.345, 24.535], [8.342, 10.595, 18.96], [10.499, 8.848, 23.019], [8.078, 3.553, 18.729], [10.744, 1.836, 20.892], [10.79, 8.847, 20.814], [1.37, 1.85, 24.494], [9.056, 1.845, 24.536], [5.551, 7.294, 18.848], [9.384, 7.098, 22.725], [3.812, 5.35, 24.532], [6.499, 9.289, 12.783], [7.551, 4.52, 16.522], [7.294, 7.71, 16.7], [8.69, 9.075, 14.2], [3.073, 7.214, 18.833], [5.058, 0.654, 14.042], [1.925, 3.197, 15.321], [8.182, 7.312, 18.569], [6.176, 7.801, 15.025], [0.356, 7.748, 14.27], [7.434, 5.176, 14.946], [8.399, 1.206, 15.889], [5.63, 4.038, 13.248], [10.704, 7.039, 18.974], [5.144, 3.524, 19.015], [9.781, 11.114, 14.826], [10.26, 7.826, 12.304], [8.814, 2.644, 12.08], [-0.057, 9.215, 15.262], [10.696, 3.644, 18.961], [9.488, 1.819, 17.148], [4.743, 3.168, 14.733], [9.121, 5.23, 17.016], [6.192, 5.229, 17.375], [3.434, 3.372, 16.028]]}, "run_times": ["melt and quench of 2 cells with the learned potential PET-MAD, 64 runs (168 atoms): 3,523 to 6,731 s each on 4 vCPUs (AMD EPYC, Intel Xeon).", "r²SCAN relaxation, 121 runs (168 atoms): 166 to 1,417 s each on 16 vCPUs (AMD EPYC, Intel Xeon).", "HSE06 single point, 3 runs (168 atoms): 482 to 1,076 s each on 16 vCPUs (AMD EPYC, Intel Xeon)."]}